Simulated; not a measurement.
{"formula": "P4ON6", "space_group": "Pc", "property": "Bader charges", "method": {"name": "r²SCAN, with Bader's analysis of the density", "program": "our DFT code", "known_error": "In our tests on over 100 crystals, our DFT code's and VASP's mean charges of an element differed by 0.01 e in the median, and by about 0.3 e at most, in perchlorates, where our DFT code's match a calculation with all the electrons."}, "notes": ["Sites are numbered by element in the order of the structure's list, and are given only where an element's atoms differ by 0.05 e or more.", "A Bader charge is not an oxidation state: in a salt it's usually smaller, and in an alloy it also counts how the atoms share the space.", "Our own script averages the atoms' charges, and gives any maximum of the density on a bond between two like atoms of a non-metal or metalloid to those atoms.", "The remaining notes are on the crystal's structure and ground state.", "The gap in r²SCAN is typically 20 to 30% too narrow, by our tests."], "caution": "The crystal's structure or ground state is in some doubt; see the notes after the results.", "structure": {"cell": {"a": 15.26, "b": 6.076, "c": 9.656, "beta": 107.78}, "sites": [["P", "2a", 0, 0.0374, 0], ["P", "2a", 0.0564, 0.2589, 0.3012], ["P", "2a", 0.1808, 0.2376, 0.178], ["P", "2a", 0.2388, 0.4491, 0.4811], ["P", "2a", 0.3276, 0.0538, 0.6676], ["P", "2a", 0.3896, 0.2476, 0.9713], ["P", "2a", 0.513, 0.2455, 0.8505], ["P", "2a", 0.5687, 0.4574, 0.1512], ["P", "2a", 0.6606, 0.0473, 0.3362], ["P", "2a", 0.7216, 0.2515, 0.6378], ["P", "2a", 0.8461, 0.2542, 0.5119], ["P", "2a", 0.9074, 0.4472, 0.8154], ["O", "2a", 0.3081, 0.4158, 0.9093], ["O", "2a", 0.5995, 0.2422, 0.2463], ["O", "2a", 0.9655, 0.2432, 0.8964], ["N", "2a", 0.0631, 0.1017, 0.4323], ["N", "2a", 0.0716, 0.1433, 0.1504], ["N", "2a", 0.1629, 0.3677, 0.3241], ["N", "2a", 0.1837, 0.3911, 0.0499], ["N", "2a", 0.2536, 0.0526, 0.2316], ["N", "2a", 0.2971, 0.2619, 0.5697], ["N", "2a", 0.3849, 0.1151, 0.1027], ["N", "2a", 0.4072, 0.1352, 0.8244], ["N", "2a", 0.4934, 0.3657, 0.998], ["N", "2a", 0.5082, 0.4035, 0.7223], ["N", "2a", 0.5957, 0.0833, 0.9056], ["N", "2a", 0.6512, 0.4456, 0.6079], ["N", "2a", 0.7169, 0.0612, 0.7438], ["N", "2a", 0.7359, 0.1641, 0.478], ["N", "2a", 0.831, 0.3402, 0.6707], ["N", "2a", 0.8508, 0.4488, 0.4089], ["N", "2a", 0.917, 0.0621, 0.5415], ["N", "2a", 0.9731, 0.4199, 0.2498]], "relaxed_in": "r²SCAN", "starting_structure": "a calculated one from the Alexandria database"}, "values": {"mean_charges_e": {"P": 3.72, "O": -1.62, "N": -2.21}, "charges_of_unlike_sites_e": {"P1": 3.77, "P2": 3.66, "P3": 3.65, "P4": 3.75, "P5": 3.75, "P6": 3.7, "P7": 3.66, "P8": 3.78, "P9": 3.77, "P10": 3.67, "P11": 3.67, "P12": 3.77}, "mean_basin_volumes_Å3": {"P": 3.4, "O": 15.2, "N": 17.9}}, "ground_state": {"method": "r²SCAN", "program": "our DFT code", "energy_above_hull_meV_per_atom": 11, "magnetic_order": "none"}, "notes_on_the_results": {"notes": ["The basins leave out 4% of the cell, where the density is under 0.001 electrons per bohr³.", "The remaining notes are on the crystal's structure and ground state.", "The crystal lies 11 meV per atom above another structure of this formula, one from the Materials Project in space group Pnnm."]}, "run_times": {"this_property": ["Our DFT code, r²SCAN single point with Bader charges (66 atoms, 50 k-points): 76 s on 16 vCPUs (AMD EPYC)."]}}